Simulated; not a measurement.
{"formula": "NbV4Ir5", "space_group": "P4/mmm", "property": "relaxed structure and formation energy", "method": {"name": "r²SCAN", "program": "dft", "known_error": "On magnetic metals in our tests, it missed measured formation enthalpies by 0.08 eV per atom and volumes by 2% on average. Its competing phases and elements may have used any of our builds. Put on one zero, their energies agreed within 0.13 meV per atom in nine of ten, but about one magnetic run in fifty ended in another state."}, "notes": ["A learned potential took the relaxation's first steps, and DFT finished it. No distortion of lower symmetry was looked for, except any that an order of spins or orbitals brings, so the crystal may be unstable against one.", "The values with spin–orbit coupling rest on a further run, with no atom moved and the spins started along c. All the others leave it out.", "The hull is built from a list of measured and predicted phases of these elements, in the same method. Most of those were relaxed by a learned potential and then loosely by DFT, which in a few left the potential's cell as it was.", "In our tests the cohesive energies of 22 transition metals missed by 0.4 eV per atom on average, and a compound carries its elements' errors in proportion.", "The states at the Fermi level are averaged over about 0.1 eV.", "A label such as V1 counts that element's sites, in the structure's order.", "The formation energy is relative to bcc Nb, bcc V and fcc Ir.", "Our list of phases has no other structure of this formula, so none was compared.", "r²SCAN can give a metal moments that are too large, or that the real one lacks, and can choose the wrong order."], "caution": "Some of these results are doubtful; see the notes after them.", "structure": {"cell": {"a": 2.782, "c": 18.286}, "sites": [["Nb", "1a", 0, 0, 0], ["V", "2g", 0, 0, 0.2053], ["V", "2g", 0, 0, 0.4018], ["Ir", "1d", 0.5, 0.5, 0.5], ["Ir", "2h", 0.5, 0.5, 0.112], ["Ir", "2h", 0.5, 0.5, 0.3038]], "relaxed_in": "r²SCAN", "before_relaxation": {"source": "a calculated one from the Alexandria database", "space_group": "P4/mmm", "cell": {"a": 2.787, "c": 18.501}, "sites": [["Nb", "1a", 0, 0, 0], ["V", "2g", 0, 0, 0.2058], ["V", "2g", 0, 0, 0.4018], ["Ir", "1d", 0.5, 0.5, 0.5], ["Ir", "2h", 0.5, 0.5, 0.1113], ["Ir", "2h", 0.5, 0.5, 0.3041]]}}, "values": {"formation_energy_eV_per_atom": -0.571, "energy_above_hull_meV_per_atom": 50, "cohesive_energy_eV_per_atom": 6.64, "band_gap_eV": 0.0, "states_at_fermi_level_per_eV_per_atom": 0.76, "unenhanced_sommerfeld_coefficient_mJ_per_K2_per_mol_of_atoms": 1.8, "density_g_per_cm3": 14.76, "volume_Å3_per_atom": 14.15, "magnetic_order": "antiferromagnetic", "kind_of_order_is_decided_in_this_method": true, "net_moment_μB_per_formula_unit": 0.0, "formation_energy_with_spin_orbit_eV_per_atom": -0.569, "band_gap_with_spin_orbit_eV": 0.0, "states_at_fermi_level_with_spin_orbit_per_eV_per_atom": 0.78, "dimensions_of_bonding": 3, "is_polar": false, "nearest_neighbours_Å": {"V–Ir": 2.6, "Nb–Nb": 2.78}, "neighbours": {"Nb": "4 Nb at 2.78 Å and 8 Ir at 2.84 Å [cuboctahedron]", "V1": "8 Ir (4 at 2.60 and 4 at 2.67 Å) and 4 V at 2.78 Å [cuboctahedron]", "V2": "8 Ir at 2.66 Å and 4 V at 2.78 Å [cuboctahedron]", "Ir1": "8 V at 2.66 Å and 4 Ir at 2.78 Å [cuboctahedron]", "Ir2": "4 V at 2.60 Å, 4 Ir at 2.78 Å and 4 Nb at 2.84 Å [cuboctahedron]", "Ir3": "8 V (4 at 2.66 and 4 at 2.67 Å) and 4 Ir at 2.78 Å [cuboctahedron]"}, "shortest_distances_of_other_pairs_Å": {"Nb–V": 3.75}, "lowest_mixture_of_other_formulas": [{"formula": "V3Ir", "space_group": "Pm-3n", "share_of_atoms": 0.4, "formation_energy_eV_per_atom": -0.563, "structure_is_from": "the Materials Project"}, {"formula": "NbIr3", "space_group": "P6_3/mmc", "share_of_atoms": 0.4, "formation_energy_eV_per_atom": -0.687, "structure_is_by_analogy": true}, {"formula": "VIr", "space_group": "Cmmm", "share_of_atoms": 0.2, "formation_energy_eV_per_atom": -0.605, "structure_is_from": "the Materials Project"}], "energy_above_that_mixture_meV_per_atom": 50}, "notes_on_the_results": {"notes": ["The NbIr₃ in the mixture lies 9 meV per atom below a measured form, which is in space group Pm-3m (COD 1538111).", "In its magnetic order, a distortion shifts atoms by up to 0.03 Å, which is averaged out in the structure that is given."]}, "run_times": {"relaxation_and_ground_state": ["The learned potential PET-OMat, first guess at the structure, which DFT may not use (10 atoms): 8 s on 4 vCPUs (Intel Xeon).", "r²SCAN single point, 13 runs: from 10 s (10 atoms, 242 k-points, light settings) to 41 s (20 atoms, 121 k-points, spin-polarised, light settings) on 4 vCPUs (AMD EPYC), summing to 4.8 min.", "r²SCAN single point, 18 runs (spin-polarised): from 13 s (20 atoms, 162 k-points, light settings) to 2.9 min (40 atoms, 256 k-points) on 16 vCPUs (AMD EPYC), summing to 12 min.", "r²SCAN relaxation, 9 runs: from 16 s (10 atoms, 256 k-points, spin-polarised, 5 steps) to 1.7 min (20 atoms, 512 k-points, spin-polarised, 4 steps) on 16 vCPUs (AMD EPYC), summing to 7.8 min.", "r²SCAN relaxation (10 atoms, 256 k-points, 5 steps): 23 s on 4 vCPUs (AMD EPYC).", "r²SCAN single point, 6 runs (20 atoms, spin-polarised, light settings): from 69 s (128 k-points) to 5.9 min (162 k-points) on 16 vCPUs (AMD EPYC), summing to 14 min.", "r²SCAN single point, 3 runs (20 atoms, 121 k-points, spin-polarised, light settings): 3.5 to 5.4 min each on 4 vCPUs (AMD EPYC), summing to 13 min.", "r²SCAN single point with band energies (40 atoms, 256 k-points, bands at 108 k-points, spin-polarised): 5.2 min on 16 vCPUs (AMD EPYC).", "r²SCAN single point with density of states (40 atoms, 44 k-points, 352-point k-mesh for the density of states, spin-polarised): 2.0 min on 16 vCPUs (AMD EPYC).", "r²SCAN+SOC single point with density of states (40 atoms, 44 k-points, 352-point k-mesh for the density of states): 9.2 min on 16 vCPUs (AMD EPYC).", "Together these used 14 vCPU-hours."]}}